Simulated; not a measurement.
{"formula": "CoRu7", "space_group": "P-6m2", "property": "barrier to an atom's migration", "of": {"atom": "Ru", "mechanism": "vacancy", "path": "the easiest"}, "method": {"name": "r²SCAN in a supercell, on paths from nudged elastic bands in the learned potential PET-OMat", "program": "The DFT code, with UPET 0.3.1 and ASE 3.30 for the paths"}, "notes": ["The barrier is the least energy, above the lowest form of one isolated vacancy, at which the hops that were found join into an endless path. The energy to make the vacancy, its binding to other defects, and zero-point motion are left out.", "The supercell has 64 atoms and repeats every 8.4 Å, with the crystal's lattice held. The vacancy is neutral, since the crystal is a metal.", "The potential's own figures and the size corrections come from structures that the learned potential PET-OMat relaxed and DFT didn't. The potential was trained on PBE.", "Each energy has its own size correction, for the strain between the defect and its periodic copies, which the potential finds in a cell of 192 atoms.", "PET-OMat takes no spins as input, and learned mostly from parallel ones.", "An element's sites are numbered in the order in which the structure lists them.", "The search follows a limited number of forms and hops, and can miss a lower path.", "Fixed settings of the search for hops, unless a run says otherwise: BFGS relaxes the defect's forms to 0.015 eV/Å or for 150 steps, whichever comes first. Each hop is first relaxed halfway along, in up to 5 of the roomiest ways past the atoms in between. Only hops that may bear on a barrier, and a few more, get a band, by one of those ways. Another way gets one only if its middle lies below that band's top, so a lower way can be missed. A band starts with 5 to 9 images between its ends, and has springs of 1 eV/Å² and the improved tangent. FIRE moves it to 0.3 eV/Å or for 25 steps, and then, with its top image climbing and looser limits for the others, to 0.04 eV/Å or for 80 steps. A band that passes a resting place is split there. A top image that hasn't settled is then moved on its own, by BFGS. A hop is given up if its ends relax to other places, if over 0.12 eV/Å is left on its top image, or if an atom jumps over 2.2 Å between images. In a larger cell BFGS relaxes each form and saddle to 0.01 eV/Å or for 110 steps, with a saddle kept from moving along its band. Any band still running 120 minutes into the search is stopped, and so is any relaxation at 180 minutes.", "Fixed settings of DFT's correction of a hop: it takes up to 10 quasi-Newton steps, which start from the potential's force constants and move no atom over 0.2 Å. They end once the next is predicted to change the energy by under 0.02 eV, or 0.06 after the last that is allowed, and that change is added. A saddle whose first forces reach 0.15 eV/Å (rms) is also tested by a step off it, if any step is left.", "The remaining notes are on the crystal's structure and ground state.", "r²SCAN puts the magnetic metals Cr, Fe and Co too low in energy beside many of their compounds, so one that has been made can seem unstable, most of all where that element is among its competing phases.", "r²SCAN can give a metal moments that are too large, or that the real one lacks, and can choose the wrong order."], "caution": "The crystal's structure or ground state is in some doubt; see the notes after the results.", "values": {"barrier_eV": 1.92, "path_crosses_the_crystal": "in all three directions", "hops_calculated_in_DFT": [{"between": "Ru3 and Ru3", "length_Å": 2.61, "direction": "along a", "saddle_above_the_lowest_form_eV": 1.78}, {"between": "Ru2 and Ru2", "length_Å": 2.68, "direction": "along a", "saddle_above_the_lowest_form_eV": 1.84}, {"between": "Ru3 and Ru2", "length_Å": 2.63, "saddle_above_the_lowest_form_eV": 1.92}, {"between": "Ru2 and Ru2", "length_Å": 2.68, "direction": "along a", "saddle_above_the_lowest_form_eV": 1.92}, {"between": "Ru3 and Ru3", "length_Å": 2.76, "direction": "along a", "saddle_above_the_lowest_form_eV": 2.21}], "energy_above_the_lowest_form_eV": {"Ru3": 0.0, "Ru2": 0.05}, "neighbours_of_the_moving_atom": {"at_the_limiting_saddle": "1 Co at 2.38 Å and 4 Ru at 2.42 to 2.82 Å", "nearest_other_atom_there": "Ru at 2.89 Å", "nearest_Co_there_had_they_not_moved": "2.17 Å", "nearest_Co_when_it_is_on_its_lattice_site": "2 at 2.68 Å"}, "size_correction_in_the_barrier_eV": 0.02, "by_the_learned_potential_alone": {"barrier_eV": 2.08, "energies_along_the_limiting_hop_without_size_correction_eV": [0.0, 0.6, 1.57, 2.07, 1.42, 0.57, 0.13], "limiting_hop_bows_by_Å": 0.1}}, "structure": {"cell": {"a": 5.368, "c": 4.224}, "sites": [["Co", "1a", 0, 0, 0], ["Ru", "1d", "1/3", "2/3", 0.5], ["Ru", "3j", 0.5001, 0.4999, 0], ["Ru", "3k", 0.838, 0.162, 0.5]], "relaxed_in": "r²SCAN", "starting_structure": "an ordered model of a disordered alloy, made by putting other elements into a structure from the Materials Project or the Crystallography Open Database and relaxing it with the learned potential PET-OMat"}, "ground_state": {"method": "r²SCAN", "program": "dft", "energy_above_hull_meV_per_atom": 77, "magnetic_order": "antiferromagnetic"}, "notes_on_the_results": {"notes": ["As the potential relaxes it, without DFT, the vacancy is lowest at Ru3. It is 0.14 eV higher at Ru2 and 0.26 eV higher at Ru1.", "For the lowest vacancy and the other form, DFT's energy is that of a structure which the potential relaxed and DFT didn't, since DFT's forces on it were already small. Only hops between Ru's own sites were tried, though in an alloy a path through another element's may be lower.", "The supercell's net moment is 0.5 μB with the vacancy at rest, and 1.5 at the saddle, where the moving Ru has 0.9. Each was started from one pattern of spins, and other states of the spins or orbitals, which weren't searched, could shift the barrier.", "On the potential's vacancy and saddle, r²SCAN found forces of 0.10 eV/Å (rms). Relaxing the saddle in r²SCAN moved atoms by up to 0.03 Å. That took 1 step for the saddle.", "Of 9 candidate hops, the potential has a finished band for 7. With no correction for the cell's size, it has the limiting hop's top at 2.07 eV. The lowest hops that this calculation left to the potential are one from Ru3 to Ru1, of 2.68 Å along a, with its top at 2.58 eV; one from Ru2 to Ru1, of 2.62 Å, at 2.67 eV.", "In the supercell the potential has 2.07 eV for the saddle that limits its own easiest path, and on the same structures, with no atom moved, a second potential, MACE-MPA-0, has 1.89 eV.", "The remaining notes are on the crystal's structure and ground state.", "A non-collinear magnetic order, of which none was calculated, is likely to be lower."]}, "run_times": {"this_property": ["The learned potential PET-OMat, relaxations and nudged elastic bands for a vacancy's hops, then single points of the smaller cell in MACE-MPA-0 (63 atoms, at least 7 paths, minima and saddles relaxed again with 191 atoms): 70 s on 16 vCPUs (AMD EPYC).", "The learned potential PET-OMat, finite-difference Hessian to precondition DFT's steps, 7 runs (63 atoms): 32 to 37 s each on 4 vCPUs (AMD EPYC), summing to 4.0 min.", "r²SCAN single point, 10 runs (63 atoms, 80 k-points, spin-polarised): 4.7 to 7.3 min each on 16 vCPUs (AMD EPYC), summing to 59 min.", "r²SCAN single point, 2 runs (63 atoms, 80 k-points, spin-polarised): 6.0 to 6.6 min each on 32 vCPUs (AMD EPYC).", "Together these used 23 vCPU-hours."]}}